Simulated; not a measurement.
{"step": "H2* + Cl* → HCl* + H*", "face": "θ-CuAl₂(101)", "about": "Part of a network of reactions for the thermal atomic layer deposition of CuAl2 on itself. The slab was cut from the crystal at rev-vdW-DF2's lattice (a = 6.044, c = 4.870 Å), and is 6.3 Å thick, with its lowest 42% of atoms held and Al and Cu outermost. In rev-vdW-DF2 its surface energy is 20% above that of the lowest face that was tried, (001), at chemical potentials midway between those of the film's equilibria with its two neighbouring solids. In rev-vdW-DF2's tests of this slab with Cl, CO and an adatom, a finer k-mesh than the energies' moved an energy of adsorption by up to 0.03 eV (2.5%), a wider cell (where the site was the same) by 0.01 eV (1.1%), and more held layers by 0.11 eV (10.4%), where the percentages are of those energies' mean size. By rev-vdW-DF2's static energies this ending would take up more Al even at the film's Al-poor limit, so a lone fragment here binds to a face that would probably be partly covered. The film is taken to be this form of the crystal, though it may grow in another, or be amorphous.", "method": "Plane-wave PAW DFT in our DFT code. rev-vdW-DF2 made the structures and vibrations, from starts that learned potentials proposed, and r²SCAN+rVV10, optB88-vdW and RPBE are single points on those structures. optB88-vdW is close kin to rev-vdW-DF2, so their agreement shows little, and RPBE has no dispersion, so it binds large fragments too weakly. A star marks what is adsorbed. Each fragment is alone in its cell on a clean face, where a film that grows is crowded and rough. Energies are electronic, with no zero-point energy unless they say so. The slab is Al48Cu24, with its lowest 30 atoms held, in a cell of 1.41 nm² by 27.5 Å, with a dipole correction. Its k-mesh is 2×2 shifted for structures and 3×3 shifted for energies, which are extrapolated from a Gaussian smearing of 0.2 eV. Each energy had a search for lower electronic states. rev-vdW-DF2's also tested for a magnet, and the other methods have spin only where it found one. Wavenumbers are with the slab held still, so by the reduced mass the stretch of a bond to one of its atoms is too low, by up to about half where that atom is much the lighter. Reactants and products are each at their lowest found, and apart, from runs that aren't among those timed here. For a metal complex that any cycle doses, a whole silane, H2, O2, O3 and N2O, that is only among the forms in which it lands from the gas. Atoms count as bonded within 1.22 times the sum of their covalent radii plus 0.1 Å, and hollows of different stacking aren't told apart.", "search": "The learned potential PET-MAD began 18 scans and 40 guesses with the bonds half made, and refined the lowest, which it also tried at 24 other places. Another learned potential climbed from 32 copies of the lowest tops. DFT tried 2 of the lowest paths, and a lower one may exist. Moves between sites and conformers are taken to be faster than the step. One calculator jumped between all these structures, which is the likely cause of any warning on its trajectory's energy.", "known_errors": ["Against 15 barriers of small molecules on Ru, Rh, Ir and NiAl, derived from measurements (three are those of functionals that match molecular beams, one of them RPBE), the mean absolute error was 0.41 eV (46% of the mean size) in rev-vdW-DF2, 0.50 (55%) in r²SCAN+rVV10, 0.35 (39%) in optB88-vdW and 0.16 (18%) in RPBE. On average rev-vdW-DF2 put the 7 from the gas 0.56 eV (77%) too low, the 5 splittings on the surface 0.29 eV (31%) too low and the 3 recombinations 0.28 eV (22%) too high. In rev-vdW-DF2, 29 differences between them of over 0.2 eV (0.87 on average) were 58% off, and 86% had the right sign. So rev-vdW-DF2 missed our pass mark (0.2 eV and 25%, with differences under 50% off and 85% right in sign). RPBE met it. Trends between faces are barely tested. No measured case had a halogen, a precursor or a large ligand, or was on Mo or a silicide.", "A random 162 steps were searched again on PET-MAD alone, about three times as hard and from another seed. In rev-vdW-DF2 its top was over 0.1 eV lower (about 14% of a typical barrier) in 24, and that much higher in 11. Only 10 of the lower ones were converged saddles that lead to the products, and those were at most 0.5 eV lower.", "As a test of the program alone, VASP made r²SCAN+rVV10 single points on the same structures for 1099 steps of smaller fragments without spin. Its barriers differed from our DFT code's by a mean 0.004 eV (0.6% of their mean size), and by at most 0.03."], "outcome": "The top is a saddle that was converged on DFT's forces, with a negative curvature along its mode. DFT relaxations from its two sides gave the structures before and after it. Those could stop at 0.05 eV/Å, so either may be a shelf and no true minimum.", "top_above_the_reactants_eV": {"rev-vdW-DF2": 1.25, "r²SCAN+rVV10": 1.29, "optB88-vdW": 1.34, "RPBE": 1.34, "range": "0.09 eV, 7% of their mean size (0.09 eV without RPBE)"}, "reaction_energy_eV": {"rev-vdW-DF2": 1.09, "r²SCAN+rVV10": 1.1, "optB88-vdW": 1.15, "RPBE": 1.08, "range": "0.07 eV, 6% of their mean size (0.06 eV without RPBE)", "signs": "agree"}, "rates": {"about": "By transition-state theory, at kT/h over the highest in free energy of the top and the two sides, with no tunnelling, diffusion or count of equivalent paths. Where two fragments meet, a constant is per site, and is to be multiplied by both coverages. The adsorbate's atoms vibrate harmonically on a rigid slab, with imaginary modes and those under 50 cm⁻¹ raised to that, which understates the entropy of what is loosely bound.", "°C": [200, 300, 400], "forward": {"rev-vdW-DF2_zero_point_change_to_the_top_eV": -0.04, "rev-vdW-DF2_prefactor_over_the_top_at_300_°C_per_s": "1.2e+10", "log10_rate_constant_per_s": {"rev-vdW-DF2": [-2.7, -0.6, 0.9], "r²SCAN+rVV10": [-3.1, -1.0, 0.6], "optB88-vdW": [-3.7, -1.4, 0.2], "RPBE": [-3.6, -1.3, 0.2], "range": [1.0, 0.8, 0.7], "range_without_RPBE": [1.0, 0.8, 0.7]}}, "backward": {"rev-vdW-DF2_zero_point_change_to_the_top_eV": -0.07, "rev-vdW-DF2_prefactor_over_the_top_at_300_°C_per_s": "6.0e+11", "log10_rate_constant_per_s": {"rev-vdW-DF2": [10.8, 11.0, 11.1], "r²SCAN+rVV10": [10.5, 10.8, 10.9], "optB88-vdW": [10.5, 10.7, 10.9], "RPBE": [9.8, 10.1, 10.4], "range": [1.0, 0.9, 0.7], "range_without_RPBE": [0.3, 0.3, 0.2]}}}, "in_rev-vdW-DF2": {"apart": {"H2*": "no bond to the slab", "Cl*": "Cl to 1 Al and 1 Cu", "HCl*": "no bond to the slab", "H*": "H to 1 Al and 1 Cu"}, "along_the_path": {"before": {"eV_against_the_top_on_the_structures_mesh": -1.24, "parting_H1–H2_Å": 0.75, "forming_H1–Cl3_Å": 3.74, "bonded": "Cl to 1 Al and 1 Cu"}, "top": {"eV_against_the_top_on_the_structures_mesh": 0.0, "parting_H1–H2_Å": 1.15, "forming_H1–Cl3_Å": 1.49, "bonded": "H to 1 Al and 1 Cu; Cl to 1 Al"}, "after": {"eV_against_the_top_on_the_structures_mesh": -0.15, "parting_H1–H2_Å": 1.82, "forming_H1–Cl3_Å": 1.31, "bonded": "H to 1 Al and 1 Cu"}}, "at_the_top": {"bonds_to_the_slab_Å": {"H2–Cu(s)": [1.75], "H2–Al(s)": [1.91], "Cl3–Al(s)": [2.58]}, "own_bonds_Å": {"H1–Cl3": 1.49}, "bader_charge_e": -0.76, "bader_charges_e": {"H1": 0.3, "H2": -0.49, "Cl3": -0.56}, "work_function_eV": {"clean": 4.6, "with_it": 4.62}, "d_band_centre_of_the_bonded_atoms_when_clean_eV": -3.3, "largest_move_of_a_slab_atom_Å": 0.3, "wavenumbers_cm-1": "570i 57 114 217 457 614 883 946 1310", "structure_Å": "H1 0.00 0.00 1.48; H2 0.77 0.72 1.04; Cl3 -1.08 -0.82 2.11; Cu(s) 1.72 0.02 -0.26; Al(s) 0.34 2.18 -0.12; Al(s) -2.46 -1.56 0.05"}}, "run_times": ["a search for a fragment's poses with the learned potential PET-MAD (74 atoms): 130 s on 16 vCPUs (AMD EPYC).", "a search for a step's saddles with the learned potential PET-MAD (75 atoms): 1,421 s on 16 vCPUs (Intel Xeon).", "rev-vdW-DF2 search for a saddle and its ends in our DFT code, with the learned potential PET-MAD choosing the steps (75 atoms): 1,269 s on 16 vCPUs (Intel Xeon).", "rev-vdW-DF2 relaxation of a slab in our DFT code (72 atoms): 53 s on 16 vCPUs (Intel Xeon).", "rev-vdW-DF2 single point on a slab in our DFT code, with a search for lower electronic states, 3 runs (72 to 75 atoms): 17 to 289 s each on 16 vCPUs (AMD EPYC).", "r²SCAN+rVV10 single point on a slab in our DFT code, with a search for lower electronic states, 2 runs (72 to 75 atoms): 128 to 266 s each on 16 vCPUs (AMD EPYC, Intel Xeon).", "optB88-vdW single point on a slab in our DFT code, with a search for lower electronic states, 2 runs (72 to 75 atoms): 40 to 79 s each on 16 vCPUs (AMD EPYC, Intel Xeon).", "RPBE single point on a slab in our DFT code, with a search for lower electronic states, 2 runs (72 to 75 atoms): 37 to 46 s each on 16 vCPUs (AMD EPYC, Intel Xeon).", "searches for saddles and their ends with a learned potential, and not DFT (75 atoms): 12 s on one shared H100.", "rev-vdW-DF2 force constants of an adsorbate by finite differences in our DFT code (75 atoms): 226 s on 16 vCPUs (AMD EPYC)."]}